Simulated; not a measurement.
{"series": "Capture at the levels of v_Si–O_i in silicon", "what_changes": "the charge", "about": "These values are gathered from the members' own records, and the series may have further members that aren't given here. A pair of members is compared in the methods that have both. The methods disagree on it if two put it in opposite orders, each by more than any stated margin, and it's otherwise too close to tell if one is within that margin. Signs are counted likewise. A percentage is null where the mean size is within the margin. Agreement between methods doesn't show that they're right.", "quantities": [{"quantity": "the level above the valence band, in eV", "methods_and_checks": ["DFT, in supercells of 120 to 224 sites, with the screened hybrid HSE06, r²SCAN with 1/ε∞ of exact exchange (DD-r²SCAN), the middle-range hybrid HISS and plain r²SCAN. Each has its own band edges and its own curves, along the line between the two charges' minima. A small v is a vacancy. HSE06's levels passed their lab check, missing 55 measured ones, mostly in Si, Ge and GaN, by 0.13 eV on average (10% of the gap), while HISS's and r²SCAN's failed it. HSE06's differences within a host missed by 0.14 eV, nearly their own mean size, its only three in oxides were about 0.4 eV too shallow, and no gate oxide or silicon nitride was checked."], "members": [{"member": "(+1/0)", "note": "Its own record has further notes. It's outside the gap in r²SCAN.", "HSE06": 0.09, "DD-r²SCAN": 0.09, "HISS": 0.36, "r²SCAN": -0.1}, {"member": "(0/-1)", "note": "Its own record has further notes.", "HSE06": 0.88, "DD-r²SCAN": 0.8, "HISS": 1.02, "r²SCAN": 0.62}], "agreement": {"margin": 0.03, "all methods": {"on_each_pair's_order": {"disagree": 0}}, "DD-r²SCAN against HSE06": {"on_each_member's_sign": {"agree": 2, "disagree": 0}, "on_each_pair's_order": {"disagree": 0}, "mean_difference": -0.04, "mean_absolute_difference_as_percent_of_the_mean_size": 8.2, "mean_absolute_difference_in_changes_between_members_as_percent_of_their_mean_size": 10.1}, "HISS against HSE06": {"on_each_member's_sign": {"agree": 2, "disagree": 0}, "on_each_pair's_order": {"disagree": 0}, "mean_difference": 0.205, "mean_absolute_difference_as_percent_of_the_mean_size": 42.3, "mean_absolute_difference_in_changes_between_members_as_percent_of_their_mean_size": 16.5}, "r²SCAN against HSE06": {"on_each_pair's_order": {"disagree": 0}, "mean_difference": -0.225, "mean_absolute_difference_as_percent_of_the_mean_size": 46.4, "mean_absolute_difference_in_changes_between_members_as_percent_of_their_mean_size": 8.9}}}, {"quantity": "the mean of the two charges' relaxation energies, in eV", "methods_and_checks": ["DFT, in supercells of 120 to 224 sites, with the screened hybrid HSE06, r²SCAN with 1/ε∞ of exact exchange (DD-r²SCAN), the middle-range hybrid HISS and plain r²SCAN. Each has its own band edges and its own curves, along the line between the two charges' minima. A small v is a vacancy. These missed their lab check: 20 in HSE06, mostly in GaN, were too large by 0.17 eV on average (53% of their mean), as an offset and not a factor, though changes within a host were good to 28%."], "members": [{"member": "(+1/0)", "note": "Its own record has further notes. HSE06's, DD-r²SCAN's, HISS's and r²SCAN's rest on an extended curve.", "DD-r²SCAN": 0.4, "HISS": 0.58}, {"member": "(0/-1)", "note": "Its own record has further notes.", "HSE06": 0.16, "DD-r²SCAN": 0.13, "HISS": 0.18}]}, {"quantity": "the classical barrier to capturing a hole, in eV, where the level is in the gap and the curves give one under 2.5", "methods_and_checks": ["DFT, in supercells of 120 to 224 sites, with the screened hybrid HSE06, r²SCAN with 1/ε∞ of exact exchange (DD-r²SCAN), the middle-range hybrid HISS and plain r²SCAN. Each has its own band edges and its own curves, along the line between the two charges' minima. A small v is a vacancy. These missed their lab check: half of 16 in HSE06 were 0.12 to 2.3 eV where the measured activation energy is under 0.09, so a high one doesn't show that the real capture is slow."], "members": [{"member": "(+1/0)", "note": "Its own record has further notes.", "DD-r²SCAN": 0.08, "HISS": 0.05}, {"member": "(0/-1)", "note": "Its own record has further notes. HSE06's is over 2.5. r²SCAN's rests on an extended curve."}]}]}